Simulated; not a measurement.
{"formula": "C22H30N4O12Zn3", "space_group": "P-1", "property": "relaxed structure and formation energy", "method": {"name": "r²SCAN+rVV10", "program": "dft", "known_error": "On molecular and organic crystals with hydrogen in our tests, none with a Hubbard U, it put 14 formation energies 0.1 eV per atom below their measured enthalpies, and made volumes 5% too small, on average. Its competing phases and elements may have used one too. Put on one zero, their energies agreed within 0.13 meV per atom in nine of ten, but about one magnetic run in fifty ended in another state."}, "notes": ["The hull is built from a list of measured and predicted phases of these elements, in the same method. Most of those were relaxed by a learned potential and then loosely by DFT, which in a few left the potential's cell as it was.", "The formation energy leaves out zero-point energy, which matters with so much hydrogen.", "An organic compound can lie far above the hull and still keep, since its bonds change only over high barriers.", "The groups are judged by their atoms' distances, and leave out bonds to metals.", "A label such as N1 counts that element's sites, in the structure's order.", "The formation energy is relative to N₂ molecules, H₂ molecules, hcp Zn, graphite and O₂ molecules.", "Our list of phases has no other structure of this formula, so none was compared.", "The gap in r²SCAN+rVV10 is typically 20 to 30% too narrow, by our tests."], "structure": {"cell": {"a": 8.245, "b": 9.428, "c": 9.905, "alpha": 69.18, "beta": 70.4, "gamma": 71.62}, "sites": [["N", "2i", 0.3192, 0.3073, 0.491], ["N", "2i", 0.3814, 0.5341, 0.3513], ["H", "2i", 0.0114, 0.305, 0.2505], ["H", "2i", 0.04, 0.6631, 0.4315], ["H", "2i", 0.0857, 0.143, 0.3942], ["H", "2i", 0.1287, 0.5106, -0.0007], ["H", "2i", 0.1396, 0.7652, 0.5777], ["H", "2i", 0.2212, 0.6685, 0.9779], ["H", "2i", 0.2205, 0.5084, 0.1381], ["H", "2i", 0.2917, 0.7669, 0.3574], ["H", "2i", 0.2942, 0.737, 0.1893], ["H", "2i", 0.3359, 0.2337, 0.2104], ["H", "2i", 0.3311, 0.1486, 0.081], ["H", "2i", 0.339, 0.5403, 0.7221], ["H", "2i", 0.4155, 0.828, 0.5465], ["H", "2i", 0.4467, 0.2999, 0.0185], ["H", "2i", 0.4953, 0.723, 0.2296], ["Zn", "1a", 0, 0, 0], ["Zn", "2i", 0.2308, 0.1522, 0.6774], ["C", "2i", 0.0216, 0.7981, 0.6616], ["C", "2i", 0.0279, 0.3382, 0.8606], ["C", "2i", 0.049, 0.9107, 0.7235], ["C", "2i", 0.0672, 0.537, 0.4679], ["C", "2i", 0.1454, 0.5832, 0.0558], ["C", "2i", 0.2496, 0.4598, 0.4405], ["C", "2i", 0.3633, 0.7004, 0.2768], ["C", "2i", 0.4235, 0.9207, 0.8582], ["C", "2i", 0.4137, 0.199, 0.1095], ["C", "2i", 0.4621, 0.5742, 0.6577], ["C", "2i", 0.4977, 0.2855, 0.4295], ["O", "2i", 0.028, 0.0925, 0.1429], ["O", "2i", 0.0236, 0.215, 0.83], ["O", "2i", 0.1473, 0.0032, 0.6335], ["O", "2i", 0.1623, 0.3891, 0.8154], ["O", "2i", 0.2767, 0.9094, 0.9492], ["O", "2i", 0.4466, 0.0286, 0.7359]], "relaxed_in": "r²SCAN+rVV10", "before_relaxation": {"source": "a measured one from the Crystallography Open Database", "space_group": "P-1", "cell": {"a": 8.515, "b": 9.462, "c": 10.267, "alpha": 68.04, "beta": 68.92, "gamma": 70.41}, "sites": [["N", "2i", 0.3159, 0.3146, 0.4969], ["N", "2i", 0.369, 0.5437, 0.3558], ["H", "2i", 0.006, 0.2778, 0.2602], ["H", "2i", 0.0287, 0.6476, 0.4571], ["H", "2i", 0.0728, 0.1338, 0.3818], ["H", "2i", 0.1218, 0.5152, 0.0114], ["H", "2i", 0.1244, 0.783, 0.5904], ["H", "2i", 0.1971, 0.6589, 0.9784], ["H", "2i", 0.2157, 0.5162, 0.1172], ["H", "2i", 0.2691, 0.7697, 0.3477], ["H", "2i", 0.293, 0.7359, 0.2026], ["H", "2i", 0.349, 0.217, 0.1907], ["H", "2i", 0.3634, 0.1353, 0.0779], ["H", "2i", 0.3665, 0.5425, 0.7066], ["H", "2i", 0.426, 0.7975, 0.5511], ["H", "2i", 0.4504, 0.276, 0.027], ["H", "2i", 0.454, 0.7396, 0.2405], ["Zn", "1a", 0, 0, 0], ["Zn", "2i", 0.2264, 0.1571, 0.6804], ["C", "2i", 0.0214, 0.8136, 0.6623], ["C", "2i", 0.0264, 0.344, 0.8597], ["C", "2i", 0.0506, 0.9223, 0.7228], ["C", "2i", 0.0619, 0.5395, 0.4746], ["C", "2i", 0.1421, 0.5798, 0.0541], ["C", "2i", 0.2443, 0.4661, 0.4454], ["C", "2i", 0.3441, 0.7117, 0.2801], ["C", "2i", 0.4139, 0.927, 0.862], ["C", "2i", 0.4225, 0.1855, 0.1055], ["C", "2i", 0.4746, 0.5629, 0.6523], ["C", "2i", 0.4916, 0.2966, 0.4341], ["O", "2i", 0.0196, 0.0863, 0.146], ["O", "2i", 0.0263, 0.2172, 0.8351], ["O", "2i", 0.1449, 0.016, 0.6333], ["O", "2i", 0.1537, 0.3986, 0.8075], ["O", "2i", 0.2726, 0.9092, 0.9505], ["O", "2i", 0.4341, 0.0332, 0.7416]]}}, "values": {"formation_energy_eV_per_atom": -0.498, "energy_above_hull_meV_per_atom": 134, "cohesive_energy_eV_per_atom": 4.7, "band_gap_eV": 2.53, "gap_is_direct": false, "least_direct_gap_eV": 2.56, "density_g_per_cm3": 1.86, "volume_Å3_per_atom": 9.31, "magnetic_order": "none", "covalent_groups_of_non_metals_per_formula_unit": {"C10H12N4": 1, "C2H3O2": 6}, "dimensions_of_bonding": 1, "is_polar": false, "nearest_neighbours_Å": {"H–C": 1.08, "C–O": 1.23, "N–C": 1.34, "Zn–O": 1.94}, "neighbours": {"N1": "2 C at 1.34 and 1.37 Å (107° apart) and 1 Zn at 1.98 Å", "N2": "3 C (1 at 1.36, 1 at 1.37 and 1 at 1.46 Å)", "H1, H2, H3, H4, H5, H6, H7, H8, H9, H10, H11, H12, H13, H14 and H15": "1 C at 1.08 to 1.10 Å", "Zn1": "6 O (2 at 2.01, 2 at 2.12 and 2 at 2.14 Å) [ZnO₆ octahedron]", "Zn2": "3 O (1 at 1.94, 1 at 1.95 and 1 at 1.97 Å) and 1 N at 1.98 Å [ZnO₃N tetrahedron, angles 99 to 121°]", "C1, C5 and C9": "3 H at 1.09 to 1.10 Å and 1 C at 1.50 Å", "C2, C3 and C8": "2 O at 1.23 to 1.31 Å (122 to 126° apart) and 1 C at 1.50 Å", "C4": "1 H at 1.08 Å and 2 C at 1.35 and 1.43 Å (C–C–C 124°)", "C6": "2 N at 1.34 and 1.36 Å and 1 C at 1.43 Å", "C7": "3 H at 1.09 Å and 1 N at 1.46 Å", "C10 and C11": "1 H at 1.08 Å, 1 N at 1.37 Å and 1 C at 1.37 Å (N–C–C 106 to 109°)", "O1, O3, O5 and O6": "1 C at 1.25 to 1.28 Å and 1 Zn at 1.94 to 2.12 Å (C–O–Zn 114 to 147°)", "O2": "1 C at 1.31 Å and 2 Zn at 1.95 and 2.14 Å", "O4": "1 C at 1.23 Å"}, "shortest_distances_of_other_pairs_Å": {"Zn–Zn": 3.21}, "lowest_mixture_of_other_formulas": [{"formula": "NH3·H2O", "space_group": "Pbca", "share_of_atoms": 0.394, "formation_energy_eV_per_atom": -0.675}, {"formula": "C", "share_of_atoms": 0.31}, {"formula": "H2O", "space_group": "R-3", "share_of_atoms": 0.211, "formation_energy_eV_per_atom": -1.067, "structure_is_from": "the Materials Project"}, {"formula": "ZnO", "space_group": "P6_3mc", "share_of_atoms": 0.085, "formation_energy_eV_per_atom": -1.665, "structure_is_from": "the Materials Project"}], "energy_above_that_mixture_meV_per_atom": 134}, "measured": ["Measured at 150 K: a = 8.515 Å, b = 9.462 Å, c = 10.267 Å, α = 68.04°, β = 68.92° and γ = 70.41° (Fritsch et al., Inorganic chemistry, 2014; COD 4341615). The relaxed volume is 5.1% smaller. In the measured cell, the relaxed fractional coordinates put every atom but H within 0.17 Å of its measured place, and every H within 0.33 Å. A measured place of H is often rough, above all where it was found with X-rays, which hardly see H and put it too near the atom that it is bonded to."], "notes_on_the_results": {"notes": ["DFT reaches this structure both by itself and after a learned potential has taken the relaxation's first steps. No distortion of lower symmetry was looked for, except any that an order of spins or orbitals brings, so the crystal may be unstable against one.", "Its volume ends 5% smaller than in the measured structure from which it began. The calculation leaves out thermal and zero-point expansion.", "Through its 6 O, Zn1 shares corners with 2 Zn (Zn–O–Zn 103°). Through its 1 N and 3 O, Zn2 shares a corner with 1 Zn (Zn–O–Zn 103°). That count leaves out C.", "The strongest bonds, judged by their lengths, form chains, and the shortest contact between those is H–O at 2.12 Å. Between atoms other than H it is C–O at 3.13 Å.", "No moments survive from a start with parallel spins.", "The band gap is indirect, from the zone-boundary point k = (0.5, 0.5, 0) to the zone-boundary point k = (0, 0.5, 0). The least direct gap lies at the zone-boundary point k = (0.5, 0.5, 0.5). Here k is in the reciprocal axes of the conventional cell."]}, "run_times": {"relaxation_and_ground_state": ["The learned potential PET-MAD, first guess at the structure, which DFT may not use (71 atoms): 36 s on 4 vCPUs (Intel Xeon).", "r²SCAN+rVV10 single point, 2 runs (71 atoms, 18 k-points, spin-polarised): 21 to 24 s each on 16 vCPUs (AMD EPYC).", "r²SCAN+rVV10 relaxation, 5 runs (71 atoms): from 20 s (12 k-points, 7 steps) to 59 s (18 k-points, 15 steps) on 16 vCPUs (AMD EPYC), summing to 2.8 min.", "r²SCAN+rVV10 single point with band energies, 3 runs (71 atoms, 3×3×3 k-mesh): from 20 s (bands at 30 k-points) to 32 s (bands at 52 k-points) on 16 vCPUs (AMD EPYC), summing to 82 s.", "Together these used 82 vCPU-minutes."]}}